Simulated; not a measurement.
{"formula": "Ge(SO3)2", "space_group": "P2_1/c", "property": "point defect", "of": {"defect": "As on Ge's site"}, "method": {"name": "HSE06 supercell at one k-point, with the atoms held where r²SCAN left them after a search in PBEsol, and corrected for its size", "program": "VASP 6.6.1, with our DFT code for the band gap and the permittivities, and pydefect 0.10.1 for the correction"}, "notes": ["Charges from +1 to −1 were calculated, in a supercell of 72 atoms whose images lie 9.8 Å apart. There, at one mean-value k-point, away from Γ, VASP relaxed eleven defect structures with PBEsol, and then, with r²SCAN, the best at each charge that the defect held. A relaxation stops, often at its first step in the second functional, once it is predicted to gain under 4 meV more in the first or 8 meV in the second, and that gain is counted. One that runs out of steps may have up to 50 meV left. The size correction (after Kumagai and Oba) uses a static permittivity of 6.0 to 8.7 by axis.", "Only the nearest neighbours are listed, so longer bonds may be left out.", "The remaining notes are on the crystal's structure and ground state.", "The gap in r²SCAN is typically 20 to 30% too narrow, by our tests."], "caution": "Some of these results are doubtful; see the notes after them.", "structure": {"cell": {"a": 4.907, "b": 6.643, "c": 8.67, "beta": 123.88}, "sites": [["Ge", "2a", 0, 0, 0], ["S", "4e", 0.32, 0.1866, 0.8086], ["O", "4e", 0.206, 0.0934, 0.2457], ["O", "4e", 0.2771, 0.1717, 0.9733], ["O", "4e", 0.3035, 0.7152, 0.5857]], "relaxed_in": "r²SCAN", "starting_structure": "a guess, made by putting other elements into another crystal's structure, and relaxing or resizing it with learned potentials"}, "values": {"host_band_gap_eV": 5.07, "stable_charges": [1, -1], "transition_levels": [{"charges": "+1/-1", "above_valence_band_eV": 2.83, "below_conduction_band_eV": 2.24}]}, "ground_state": {"method": "r²SCAN", "program": "our DFT code", "energy_above_hull_meV_per_atom": 32, "magnetic_order": "none"}, "notes_on_the_results": {"notes": ["VASP then ran HSE06 on three of the defect's structures and on the perfect cell, with the atoms held. Those are the states that were stable in r²SCAN or might become so, and the hybrid hasn't tested any other charge. The valence-band top is the perfect cell's highest level, moved by r²SCAN's step from its k-point to the true top, and the gap of 5.1 eV is HSE06's by our DFT code.", "As the Fermi level rises through the gap, the defect's charge goes from +1 to −1. (+1/−1) lies 2.83 eV above the valence-band top and 2.24 eV below the conduction-band bottom. It takes more than one electron at once (negative U), and there the charge 0 lies 0.21 eV higher.", "Counting from the valence-band top, the study from r²SCAN's energies, in the same gap, has (+1/−1) at 2.84 eV.", "At a charge of +1, it has 6 O at 1.85 Å, where Ge had 6 O at 1.89 Å. At a charge of −1, it has 6 O at 2.09 to 2.14 Å, where Ge had 6 O at 1.89 Å.", "HSE06 often makes so wide a gap too narrow, by a few tenths of an eV or, in the widest, by over 2 eV, so levels may lie further from one edge or both than is given, and one just inside the true gap may be missed."], "on_the_method": {"known_error": "Twenty donors' levels were 0.13 eV from measured ones on average, but the eight deeper than 0.1 eV were 0.3 off and the worst 1.2."}}, "run_times": {"this_property": ["Our DFT code, r²SCAN single point (18 atoms, 48 k-points): 13 s on 4 vCPUs (Intel Xeon).", "Our DFT code, HSE06 single point with band energies (18 atoms, 24 k-points, bands at 1 k-point): 39 s on 16 vCPUs (AMD EPYC).", "Our DFT code, r²SCAN single point with band energies (18 atoms, 72 k-points, bands at 4 k-points): 13 s on 4 vCPUs (AMD EPYC).", "Our DFT code, r²SCAN DFPT Γ-point phonons, permittivity and Born charges with their ground state (18 atoms, 48 k-points, further k-points of its own for the field's response): 35 s on 16 vCPUs (AMD EPYC).", "pydefect, finite-size charge corrections, 12 runs: 2 to 4 s each on 4 vCPUs (AMD EPYC), summing to 34 s.", "Its runs, timed or not, include those on the perfect crystal, and the semilocal search for the defect's structures."]}}